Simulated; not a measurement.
{"formula": "Ba2MgAg3", "space_group": "Fmmm", "property": "orbital make-up of the electronic states", "method": {"name": "r²SCAN, with Löwdin's projections of the states", "program": "our DFT code", "known_error": "In our tests on 61 crystals, our DFT code and VASP agreed within 0.05 eV on a centre and 1 point on a share nine times in ten, but another choice of orbitals often changes a share by 10 to 60% of itself, and typically moves a centre by 0.1 eV, or by 0.3 for an early metal's d and 0.7 for a metal's p."}, "notes": ["Our DFT code projects the states on free atoms' orbitals, made orthogonal by Löwdin's method, and our own script averages over energy, so counts and shares are approximate.", "A shell's centre is the mean energy of the middle 80% of its filled states, over all its element's atoms, and its marks are the means around their 10% and 90% points. Its count includes its share of the bonds, so a formally empty shell has one too.", "Energies are from the Fermi level, and states are counted down to −12 eV, or −17 for Ba 5p. A shell may have gaps between its marks, so its centre is a mean and needn't be a level. Weight in a distant band can pull a mark far out, and the centre too.", "Densities of states are of both spins, and are converged to about 5%, except beside narrow peaks and in dips. Those at the Fermi level are averaged over about 0.1 eV, so beside a steep edge they take in its tail.", "The empty d shell of Ba is projected on for the shares, and not for the counts.", "The d shell of Ba is wide enough to take in part of the neighbours' states, so its weight at the Fermi level can be too high.", "These states are calculated without spin–orbit coupling, which would split Ba 5p."], "caution": "Some of these results are doubtful; see the notes after them.", "structure": {"cell": {"a": 9.1, "b": 9.81, "c": 16.856}, "sites": [["Ba", "8f", 0.25, 0.25, 0.25], ["Ba", "8g", 0.2424, 0, 0], ["Mg", "8i", 0, 0, 0.3338], ["Ag", "8i", 0, 0, 0.1677], ["Ag", "16m", 0, 0.2469, 0.416]], "relaxed_in": "r²SCAN", "starting_structure": "a calculated one from the Alexandria database"}, "values": {"filled_shells": {"Ba 5p": {"electrons_per_atom": 6.0, "centre_eV": -14.29, "lower_mark_eV": -14.4, "upper_mark_eV": -14.2}, "Ag 4d": {"electrons_per_atom": 9.9, "centre_eV": -4.96, "lower_mark_eV": -5.5, "upper_mark_eV": -4.4}}, "states_at_the_fermi_level_per_eV_per_atom": 0.69, "mean_states_per_eV_per_atom_in_ranges_from_the_fermi_level": {"−1.5 to 0 eV": 0.36, "−0.3 to 0 eV": 0.54, "0 to 0.3 eV": 0.7, "0 to 1.5 eV": 0.92}, "shares_at_the_fermi_level_percent": {"Ba 5d": 51, "Ag 4d": 2, "the rest": 47}, "states_at_the_fermi_level_per_eV_per_atom_of_its_element": {"Ba 5d": 1.06, "Ag 4d": 0.03}}, "ground_state": {"method": "r²SCAN", "program": "our DFT code", "energy_above_hull_meV_per_atom": 51, "magnetic_order": "none"}, "notes_on_the_results": {"notes": ["Within 1.5 eV of the Fermi level the density of states, per eV and atom and averaged over about 0.1 eV, is highest (1.25) at +1.00 eV. Within 1.5 eV of the Fermi level it is lowest (0.23) at −0.60 eV.", "The rest of the states lies in shells that aren't named, such as most elements' outer s, or in no orbital, as between the atoms. At the Fermi level it is so large that the named shells are a poor description. Most metals' empty p shells aren't projected on, so their neighbours' counts and shares take in part of that weight."]}, "run_times": {"this_property": ["Our DFT code, r²SCAN single point with density of states, 2 runs (12 atoms, 6×6×6 k-mesh, 11×11×11 k-mesh for the density of states): 40 to 66 s each on 16 vCPUs (AMD EPYC).", "Of these, the runs added for the analysis of the shells (methods run: r²SCAN) used 18 vCPU-minutes.", "Of these, the runs added for the analysis of the Fermi level (methods run: r²SCAN) used 11 vCPU-minutes.", "A calculation may also rest on runs that weren't added for it."]}}